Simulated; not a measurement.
{"formula": "Pd2ZrGe", "space_group": "Cmcm", "property": "orbital make-up of the electronic states", "method": {"name": "r²SCAN, with Löwdin's projections of the states", "program": "our DFT code", "known_error": "In our tests on 61 crystals, our DFT code and VASP agreed within 0.05 eV on a centre and 1 point on a share nine times in ten, but another choice of orbitals often changes a share by 10 to 60% of itself, and typically moves a centre by 0.1 eV, or by 0.3 for an early metal's d and 0.7 for a metal's p."}, "notes": ["Our DFT code projects the states on free atoms' orbitals, made orthogonal by Löwdin's method, and our own script averages over energy, so counts and shares are approximate.", "A shell's centre is the mean energy of the middle 80% of its filled states, over all its element's atoms, and its marks are the means around their 10% and 90% points. Its count includes its share of the bonds, so a formally empty shell has one too.", "Energies are from the Fermi level, and states are counted down to −12 eV, or −17 for Zr 4d, Ge 4s and Ge 4p. A shell may have gaps between its marks, so its centre is a mean and needn't be a level. Weight in a distant band can pull a mark far out, and the centre too.", "Densities of states are of both spins, and are converged to about 5%, except beside narrow peaks and in dips. Those at the Fermi level are averaged over about 0.1 eV, so beside a steep edge they take in its tail.", "The rest of the states lies in shells that aren't named, such as most elements' outer s, or in no orbital, as between the atoms. Most metals' empty p shells aren't projected on, so their neighbours' counts and shares take in part of that weight."], "values": {"filled_shells": {"Pd 4d": {"electrons_per_atom": 9.2, "centre_eV": -3.75, "lower_mark_eV": -5.4, "upper_mark_eV": -2.0}, "Zr 4d": {"electrons_per_atom": 2.9, "centre_eV": -2.53, "lower_mark_eV": -5.9, "upper_mark_eV": -0.4}, "Ge 4s": {"electrons_per_atom": 1.4, "centre_eV": -9.5, "lower_mark_eV": -10.7, "upper_mark_eV": -2.8}, "Ge 4p": {"electrons_per_atom": 3.0, "centre_eV": -3.86, "lower_mark_eV": -6.1, "upper_mark_eV": -0.7}}, "states_at_the_fermi_level_per_eV_per_atom": 0.61, "mean_states_per_eV_per_atom_in_ranges_from_the_fermi_level": {"−1.5 to 0 eV": 0.47, "−0.3 to 0 eV": 0.48, "0 to 0.3 eV": 0.65, "0 to 1.5 eV": 0.58}, "shares_at_the_fermi_level_percent": {"Zr 4d": 41, "Pd 4d": 28, "Ge 4p": 22, "Ge 4s": 1, "the rest": 8}, "states_at_the_fermi_level_per_eV_per_atom_of_its_element": {"Pd 4d": 0.34, "Zr 4d": 1.0, "Ge 4s": 0.018, "Ge 4p": 0.52}}, "structure": {"cell": {"a": 3.833, "b": 9.86, "c": 7.066}, "sites": [["Pd", "8f", 0, 0.1341, 0.0525], ["Zr", "4c", 0, 0.4455, 0.25], ["Ge", "4c", 0, 0.7305, 0.25]], "relaxed_in": "r²SCAN", "starting_structure": "a calculated one from the Alexandria database"}, "ground_state": {"method": "r²SCAN", "program": "our DFT code", "energy_above_hull_meV_per_atom": 90, "magnetic_order": "none"}, "notes_on_the_results": {"notes": ["Within 1.5 eV of the Fermi level the density of states, per eV and atom and averaged over about 0.1 eV, is highest (0.84) at +1.35 eV. Within 1.5 eV of the Fermi level it is lowest (0.23) at +0.85 eV."]}, "run_times": {"this_property": ["Our DFT code, r²SCAN single point with density of states (8 atoms, 500 k-points, 3,240-point k-mesh for the density of states): 29 s on 16 vCPUs (AMD EPYC)."]}}